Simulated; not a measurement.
{"formula": "Y4Ti3O12", "space_group": "P-1", "property": "large polarons", "method": {"name": "r²SCAN, by Fröhlich's model and Feynman's solution of it, from the band masses, the Born charges and the vibrations at Γ", "program": "dft", "known_error": "In our tests on six simple semiconductors and halides, the electrons' coupling lay within 20% of the value that follows from measurements in five (listed by Devreese, arXiv:cond-mat/0004497) and was half of it in CuCl (whose measured phonon we took from memory), and holes, edges of d or f bands and compounds of Pb, Bi or Po weren't tested."}, "notes": ["Masses are in electron masses, at the polar phonons' energy from each band edge, and α is the Fröhlich coupling. The model leaves out short-range forces, which can trap a carrier whatever its α.", "Here k is in the reciprocal vectors of the cell that is given.", "The remaining notes are on the crystal's structure and ground state.", "In a wide-gap oxide of Ti, V, Nb, Ta, Mo or W, the gap in r²SCAN is typically 0 to 15% below the measured edge of absorption, by our tests."], "caution": "Some of these results are doubtful; see the notes after them.", "values": {"electron_frohlich_coupling": 9.12, "electron_polaron_binding_meV": null, "electron_polaron_mass_m_e": null, "hole_frohlich_coupling": 5.76, "hole_polaron_binding_meV": null, "hole_polaron_mass_m_e": null, "mean_longitudinal_polar_phonon_meV": 74}, "structure": {"cell": {"a": 6.171, "b": 6.386, "c": 12.791, "alpha": 99.35, "beta": 102.93, "gamma": 96.06}, "sites": [["Y", "2i", 0.1067, 0.1364, 0.4063], ["Y", "2i", 0.2251, 0.3956, 0.688], ["Y", "2i", 0.209, 0.402, 0.1808], ["Y", "2i", 0.3724, 0.709, 0.9569], ["Ti", "2i", 0.0625, 0.1518, 0.8946], ["Ti", "2i", 0.3286, 0.646, 0.443], ["Ti", "2i", 0.4981, 0.9738, 0.7155], ["O", "2i", 0.0242, 0.7765, 0.98], ["O", "2i", 0.0941, 0.4077, 0.8447], ["O", "2i", 0.0914, 0.432, 0.3403], ["O", "2i", 0.0922, 0.8064, 0.4581], ["O", "2i", 0.1742, 0.0315, 0.2148], ["O", "2i", 0.2166, 0.0507, 0.6998], ["O", "2i", 0.4136, 0.5376, 0.0901], ["O", "2i", 0.33, 0.4321, 0.5331], ["O", "2i", 0.3303, 0.0649, 0.9311], ["O", "2i", 0.4083, 0.7129, 0.3139], ["O", "2i", 0.4375, 0.7224, 0.7702], ["O", "2i", 0.4847, 0.1384, 0.419]], "relaxed_in": "r²SCAN", "starting_structure": "a guess, made by putting other elements into a known structure and scaling its cell"}, "ground_state": {"method": "r²SCAN", "program": "dft", "energy_above_hull_meV_per_atom": 57, "magnetic_order": "none"}, "notes_on_the_results": {"notes": ["ε∞ is 4.46 and ε₀ is 18.0, and 1/ε∞ − 1/ε₀, as a mean over directions, is 0.168. The longitudinal polar modes that screen most lie between 39 and 102 meV.", "Electrons, at Γ: the conductivity mass is 8.9, and α uses ⟨√m⟩² = 15. Summed over the polar modes, α is 9.12, and with a mean phonon of 74 meV the length √(ħ/2mω) is 1.8 Å. The polaron is bound by 871 meV, and its mass is 5700. With the band's anisotropy, the coupling is taken to add to the polaron's mass as α = 14.27 would in a round band. By direction and band, the masses run from about 3.3 to 72 or more, so one mass stands for them only roughly. The polaron's binding and mass count as no value, since so strongly coupled a carrier may well trap itself and hop, which a large polaron's model doesn't describe.", "Holes, at the zone-boundary point k = (0.5, −0.5, 0): the conductivity mass is 3.9, and α uses ⟨√m⟩² = 6.1. Summed over the polar modes, α is 5.76, and with a mean phonon of 74 meV the length √(ħ/2mω) is 2.9 Å. The polaron is bound by 475 meV, and its mass is 150. With the band's anisotropy, the coupling is taken to add to the polaron's mass as α = 8.30 would in a round band. By direction and band, the masses run from about 1.6 to 37 or more, so one mass stands for them only roughly. The polaron's binding and mass count as no value, since so strongly coupled a carrier may well trap itself and hop, which a large polaron's model doesn't describe.", "The remaining notes are on the crystal's structure and ground state.", "The crystal's relaxation moved far from the starting structure."]}, "run_times": {"this_property": ["r²SCAN DFPT Γ-point phonons, permittivity and Born charges with their ground state (38 atoms, 24 k-points, further k-points of its own for the field's response): 1.9 min on 16 vCPUs (AMD EPYC).", "r²SCAN single point with band energies, 5 runs (38 atoms, 24 k-points): from 8 s (bands at 8 k-points) to 91 s (bands at 189 k-points) on 16 vCPUs, summing to 3.6 min.", "Together these used 89 vCPU-minutes."]}}